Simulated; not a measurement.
{"material": "ZrO2 with Sc on 6.25% of the cation sites and Cl on 3.12% of the anion sites, stress-free", "wanted": "its permittivity, stiffness and piezoelectric constants", "series": ["ZrO2 with 2 Sc on cation sites and 2 X on anion sites, in a cell of 32 formula units, stress-free: the element X changes", "Fluorite oxides with 2 Sc on cation sites and 2 Cl on anion sites, in a cell of 32 formula units, stress-free: the host changes", "ZrO2 with 2 X on cation sites and 2 Cl on anion sites, in a cell of 32 formula units, stress-free: the element X changes", "ZrO2 with n Sc on cation sites and n Cl on anion sites, in a cell of 32 formula units, stress-free: the number n changes"], "method": "Plane-wave PAW DFT in our DFT code, at 0 K, in a neutral periodic cell of 32 formula units, Zr30Sc2O62Cl2, with a smooth cutoff centred at 570 eV (510 in HSE06). Structures were searched with the learned potential PET-MAD, and relaxed on the forces of r²SCAN+rVV10. The cations are in one fixed quasi-random arrangement. Vacancies and guest anions are on the lowest sites that a search of each stress-free phase found. The search for the tetragonal phase leans against forms in which Hf and Zr lose their eighth bond, so such a form can lie lower. The cell's edges are relaxed and its angles held, but for the monoclinic one. Values in r²SCAN, PBEsol, LDA and HSE06 are each relaxed again in that functional, on its own lattice. Gaps are between the last filled and the first empty level on four k-points that include Γ, after a search for lower electronic states. Optical permittivities and Born charges are by perturbation theory, on k-points that our DFT code refines. The ions' harmonic response, the stiffness and the Berry phases are by finite differences on the k-point (¼, ¼, ¼), and in HSE06 on those four points.", "definitions": "Permittivities are relative and at fixed strain, stiffnesses are at fixed field, and piezoelectric constants are the proper ones. All are those of one domain, with no part from moving walls, hopping defects or a change of phase. Axes 1, 2 and 3 are x, y and z, which lie along or near each cell's a, b and c. In the polar phase a is the long axis, and c points along the polarisation as counted from the fluorite structure. The tetragonal phase has a cell like the fluorite's, and its fourfold axis is that of its largest shift, which is usually a. d33f is along c, with the plane across it clamped. A mean is a third of the trace. The effective polar frequency is that at which one vibration with all the Born charges' strength would give the ions' part of the permittivity. The shifts are means along axis 3, for a field or a strain along it, and linearity is tested only there. Coordinations are Hoppe's effective ones.", "known_errors": ["Mean errors of r²SCAN+rVV10 against measurements at room temperature, with marks that were set beforehand: monoclinic and polar fluorites' static permittivity, 17% on 4 values (mark 25%); bulk yttria-stabilised zirconia's static permittivity, 21% on 4 values (mark 20%) and 44% on 1 change with doping, which misses; doped tetragonal and cubic films' static permittivity, 41% on 6 values (mark 25%), which misses; yttria-stabilised zirconia's optical permittivity, 9% on 1 value (mark 10%).", "For HfO2 and its alloys alone, the sizes were off by these amounts: static permittivity −31 to +145% (8 values).", "For ZrO2 and its alloys alone, the sizes were off by these amounts: static permittivity −11 to +27% (6 values); optical permittivity +9% (1 value).", "Laboratories differ by up to about half on these permittivities. Stiffnesses, piezoelectric constants, strained films and uncompensated vacancies weren't checked against measurements.", "Against denser k-meshes, in one or two doped cells, the semilocal permittivities, stiffnesses and e33 moved by 0.2% at most, and the shears' e by under 2%, but the one k-point splits tetragonal HfO2's two equal principal values by up to 6%.", "In 16 polar cells VASP, along our DFT code's patterns of shifts, differed on average by 2.9% in the ions' part of ε33, 3.7% in e33 and 0.6% in C33.", "In 3 doped hafnias, the standard deviation between two or three quasi-random arrangements was 0 to 2% in the monoclinic phase's mean static permittivity, 1 to 5% in the polar one's, 18 to 39% in the tetragonal one's and 7 to 43% in e33.", "In 5 doped zirconias, the standard deviation between two or three quasi-random arrangements was 0 to 1% in the monoclinic phase's mean static permittivity, 1 to 10% in the polar one's, 2 to 7% in the tetragonal one's and 3 to 32% in e33."], "doubts": ["Some of these results are doubtful; see the notes after them."], "phases": {"polar orthorhombic (Pca2₁)": {"mean_static_permittivity": {"r²SCAN+rVV10": 25.7, "r²SCAN": 26.8, "PBEsol": 27.0, "LDA": 24.9, "HSE06": 26.0}, "static_permittivity_11_22_33": {"r²SCAN+rVV10": [22.2, 26.8, 28.2], "r²SCAN": [22.8, 28.0, 29.6], "PBEsol": [23.4, 28.7, 29.0], "LDA": [21.8, 26.5, 26.5], "HSE06": [21.9, 27.2, 28.8]}, "mean_optical_permittivity": {"r²SCAN+rVV10": 5.09, "r²SCAN": 5.06, "PBEsol": 5.55, "LDA": 5.54, "HSE06": 4.7}, "e33_C_per_m2": {"r²SCAN+rVV10": -1.84, "r²SCAN": -1.78, "PBEsol": -1.74, "LDA": -1.89, "HSE06": -1.88}, "e31_C_per_m2": {"r²SCAN+rVV10": -1.83, "r²SCAN": -2.25, "PBEsol": -1.73, "LDA": -1.31, "HSE06": -2.46}, "e32_C_per_m2": {"r²SCAN+rVV10": -1.98, "r²SCAN": -2.06, "PBEsol": -1.88, "LDA": -1.74, "HSE06": -2.04}, "e15_C_per_m2": {"r²SCAN+rVV10": -0.31, "r²SCAN": -0.39, "PBEsol": -0.31, "LDA": -0.23, "HSE06": -0.44}, "e24_C_per_m2": {"r²SCAN+rVV10": 0.64, "r²SCAN": 0.64, "PBEsol": 0.69, "LDA": 0.68, "HSE06": 0.56}, "d33_pm_per_V": {"r²SCAN+rVV10": -3.5, "r²SCAN": -3.0, "PBEsol": -3.3, "LDA": -4.1, "HSE06": -3.2}, "d31_pm_per_V": {"r²SCAN+rVV10": -3.0, "r²SCAN": -4.9, "PBEsol": -2.8, "LDA": -1.0, "HSE06": -6.0}, "d32_pm_per_V": {"r²SCAN+rVV10": -3.3, "r²SCAN": -3.2, "PBEsol": -3.2, "LDA": -3.0, "HSE06": -2.7}, "d15_pm_per_V": {"r²SCAN+rVV10": -3.8, "r²SCAN": -5.1, "PBEsol": -3.9, "LDA": -2.5, "HSE06": -6.1}, "d24_pm_per_V": {"r²SCAN+rVV10": 8.0, "r²SCAN": 8.1, "PBEsol": 9.1, "LDA": 8.4, "HSE06": 6.8}, "d33f_pm_per_V": {"r²SCAN+rVV10": -5.35, "r²SCAN": -5.16, "PBEsol": -5.23, "LDA": -5.51, "HSE06": -5.27}, "C11_C22_C33_GPa": {"r²SCAN+rVV10": [358, 362, 344], "r²SCAN": [329, 359, 346], "PBEsol": [348, 350, 334], "LDA": [386, 369, 344], "HSE06": [319, 373, 357]}, "C23_C13_C12_GPa": {"r²SCAN+rVV10": [115, 96, 139], "r²SCAN": [112, 85, 125], "PBEsol": [114, 98, 137], "LDA": [123, 115, 159], "HSE06": [113, 78, 120]}, "C44_C55_C66_GPa": {"r²SCAN+rVV10": [81, 83, 117], "r²SCAN": [79, 76, 111], "PBEsol": [76, 78, 111], "LDA": [81, 88, 122], "HSE06": [83, 73, 110]}, "Hill_bulk_and_shear_moduli_GPa": {"r²SCAN+rVV10": [195, 102], "r²SCAN": [186, 99], "PBEsol": [192, 97], "LDA": [209, 103], "HSE06": [184, 100]}, "gap_eV": {"r²SCAN+rVV10": 4.27, "r²SCAN": 4.27, "PBEsol": 3.75, "LDA": 3.77, "HSE06": 5.43}, "lattice_constants_A": {"r²SCAN+rVV10": [5.296, 5.086, 5.106], "r²SCAN": [5.313, 5.097, 5.123], "PBEsol": [5.281, 5.075, 5.093], "LDA": [5.237, 5.04, 5.05], "HSE06": [5.296, 5.084, 5.111]}, "what_explains_them_in_r²SCAN+rVV10": {"volume_per_cation_site_A3": 34.39, "density_g_per_cm3": 5.869, "by_element": {"Sc": {"coordination": 5.9, "bond_A": 2.14, "bader_charge_e": 2.08, "mean_born_charge_e": 3.94, "shift_against_O_pm_per_MV_per_cm": 1.46, "shift_against_O_pm_per_percent_of_strain": -2.08}, "Zr": {"coordination": 6.6, "bond_A": 2.151, "bader_charge_e": 2.68, "mean_born_charge_e": 5.36, "shift_against_O_pm_per_MV_per_cm": 0.92, "shift_against_O_pm_per_percent_of_strain": -1.21}, "O": {"coordination": 3.4, "bond_A": 2.147, "bader_charge_e": -1.34, "mean_born_charge_e": -2.68}, "Cl": {"coordination": 3.1, "bond_A": 2.468, "bader_charge_e": -0.7, "mean_born_charge_e": -1.18, "shift_against_O_pm_per_MV_per_cm": -0.83, "shift_against_O_pm_per_percent_of_strain": 1.97}}, "largest_shear_stress_that_the_held_shape_leaves_GPa": 1.9, "anions'_mean_polar_shift_A": 0.3, "vacancies'_and_guest_anions'_sites": [{"what": "Cl", "bonded_sites": ["Sc", "Zr", "Zr"], "nearest_dopant_A": 2.2}, {"what": "Cl", "bonded_sites": ["Sc", "Zr", "Zr"], "nearest_dopant_A": 2.0}], "effective_polar_frequency_per_cm": 296, "ions'_part_of_the_permittivity_33": {"linear": 23.2, "between fields of ±1 MV/cm": 23.2}, "with_the_ions_clamped": {"e33_C_per_m2": 0.6, "C33_GPa": 403}, "ions'_part_of_e33_C_per_m2": {"linear": -2.44, "between strains of ±0.5%": -2.45}}}, "tetragonal (P4₂/nmc)": {"mean_static_permittivity": {"r²SCAN+rVV10": 61.9, "r²SCAN": 41.6, "PBEsol": 58.2, "LDA": 44.3, "HSE06": 33.2}, "static_permittivity's_principal_values": {"r²SCAN+rVV10": [19.2, 47.8, 118.6], "r²SCAN": [19.8, 45.7, 59.3], "PBEsol": [20.5, 46.1, 108.0], "LDA": [20.5, 44.6, 67.9], "HSE06": [19.8, 38.4, 41.4]}, "mean_optical_permittivity": {"r²SCAN+rVV10": 5.07, "r²SCAN": 5.01, "PBEsol": 5.54, "LDA": 5.55, "HSE06": 4.65}, "Hill_bulk_and_shear_moduli_GPa": {"r²SCAN+rVV10": [177, 55]}, "gap_eV": {"r²SCAN+rVV10": 4.09, "r²SCAN": 4.11, "PBEsol": 3.56, "LDA": 3.5, "HSE06": 5.26}, "lattice_constants_A": {"r²SCAN+rVV10": [5.262, 5.114, 5.13], "r²SCAN": [5.305, 5.131, 5.144], "PBEsol": [5.24, 5.102, 5.119], "LDA": [5.171, 5.065, 5.081], "HSE06": [5.294, 5.12, 5.132]}, "share_of_Hf_and_Zr_with_eight_bonds_of_those_that_vacancies_allow": {"r²SCAN+rVV10": 0.67, "r²SCAN": 0.37, "PBEsol": 0.67, "LDA": 0.7, "HSE06": 0.3}, "what_explains_them_in_r²SCAN+rVV10": {"volume_per_cation_site_A3": 34.52, "density_g_per_cm3": 5.847, "by_element": {"Sc": {"coordination": 5.7, "bond_A": 2.121, "bader_charge_e": 2.08, "mean_born_charge_e": 3.95, "shift_against_O_pm_per_MV_per_cm": 8.0}, "Zr": {"coordination": 6.3, "bond_A": 2.142, "bader_charge_e": 2.68, "mean_born_charge_e": 5.39, "shift_against_O_pm_per_MV_per_cm": 8.67}, "O": {"coordination": 3.2, "bond_A": 2.14, "bader_charge_e": -1.34, "mean_born_charge_e": -2.7}, "Cl": {"coordination": 3.8, "bond_A": 2.612, "bader_charge_e": -0.69, "mean_born_charge_e": -1.2, "shift_against_O_pm_per_MV_per_cm": -4.74}}, "largest_shear_stress_that_the_held_shape_leaves_GPa": 1.0, "anions'_mean_tetragonal_shift_along_a_b_c_A": [0.32, 0.01, 0.01], "vacancies'_and_guest_anions'_sites": [{"what": "Cl", "bonded_sites": ["Sc", "Zr", "Zr", "Zr"], "nearest_dopant_A": 2.1}, {"what": "Cl", "bonded_sites": ["Sc", "Zr", "Zr", "Zr"], "nearest_dopant_A": 2.1}], "effective_polar_frequency_per_cm": 179, "ions'_part_of_the_permittivity_33": {"linear": 95.7, "between fields of ±1 MV/cm": 187.9}}}, "monoclinic (P2₁/c)": {"mean_static_permittivity": {"r²SCAN+rVV10": 20.3, "r²SCAN": 20.8, "PBEsol": 21.3, "LDA": 19.9, "HSE06": 19.9}, "static_permittivity's_principal_values": {"r²SCAN+rVV10": [16.9, 21.4, 22.7], "r²SCAN": [17.3, 22.0, 23.1], "PBEsol": [17.6, 22.4, 23.8], "LDA": [16.6, 20.8, 22.4], "HSE06": [16.8, 20.9, 22.0]}, "mean_optical_permittivity": {"r²SCAN+rVV10": 4.96, "r²SCAN": 4.92, "PBEsol": 5.38, "LDA": 5.38, "HSE06": 4.57}, "Hill_bulk_and_shear_moduli_GPa": {"r²SCAN+rVV10": [169, 94]}, "gap_eV": {"r²SCAN+rVV10": 4.15, "r²SCAN": 4.1, "PBEsol": 3.57, "LDA": 3.6, "HSE06": 5.18}, "lattice_constants_A": {"r²SCAN+rVV10": [5.254, 5.139, 5.274], "r²SCAN": [5.291, 5.163, 5.275], "PBEsol": [5.26, 5.138, 5.255], "LDA": [5.205, 5.094, 5.221], "HSE06": [5.288, 5.162, 5.248]}, "what_explains_them_in_r²SCAN+rVV10": {"angles_deg": [90.0, 90.0, 98.9], "volume_per_cation_site_A3": 35.17, "density_g_per_cm3": 5.738, "by_element": {"Sc": {"coordination": 6.1, "bond_A": 2.145, "bader_charge_e": 2.08, "mean_born_charge_e": 3.88, "shift_against_O_pm_per_MV_per_cm": 0.53}, "Zr": {"coordination": 6.6, "bond_A": 2.147, "bader_charge_e": 2.68, "mean_born_charge_e": 5.3, "shift_against_O_pm_per_MV_per_cm": 0.59}, "O": {"coordination": 3.4, "bond_A": 2.145, "bader_charge_e": -1.34, "mean_born_charge_e": -2.65}, "Cl": {"coordination": 3.3, "bond_A": 2.545, "bader_charge_e": -0.7, "mean_born_charge_e": -1.21, "shift_against_O_pm_per_MV_per_cm": 0.2}}, "vacancies'_and_guest_anions'_sites": [{"what": "Cl", "bonded_sites": ["Sc", "Zr", "Zr"], "nearest_dopant_A": 2.1}, {"what": "Cl", "bonded_sites": ["Sc", "Zr", "Zr"], "nearest_dopant_A": 2.0}], "effective_polar_frequency_per_cm": 338, "ions'_part_of_the_permittivity_33": {"linear": 16.3, "between fields of ±1 MV/cm": 16.4}}}}, "changes": {"from": "ZrO2, stress-free", "the polar phase's mean static permittivity": {"r²SCAN+rVV10": 0.7, "r²SCAN": 1.0, "PBEsol": 0.6, "LDA": 0.4, "HSE06": 1.2, "methods_agree_on_the_sign": "yes"}, "the polar phase's e33, in C/m²": {"r²SCAN+rVV10": -0.18, "r²SCAN": -0.3, "PBEsol": -0.18, "LDA": -0.11, "HSE06": -0.47, "methods_agree_on_the_sign": "yes"}, "the polar phase's d33 with its plane clamped, in pm/V": {"r²SCAN+rVV10": -0.92, "r²SCAN": -1.26, "PBEsol": -0.94, "LDA": -0.75, "HSE06": -1.71, "methods_agree_on_the_sign": "yes"}, "the tetragonal phase's mean static permittivity": {"r²SCAN+rVV10": 13.2, "r²SCAN": -15.2, "PBEsol": 6.7, "LDA": 4.1, "HSE06": -19.1, "methods_agree_on_the_sign": "no"}, "the monoclinic phase's mean static permittivity": {"r²SCAN+rVV10": 0.5, "r²SCAN": 0.7, "PBEsol": 0.7, "LDA": 0.4, "HSE06": 0.7, "methods_agree_on_the_sign": "yes"}}, "r²SCAN+rVV10_structure_of_the_polar_phase": {"cell_A": [[10.592, 0.0, 0.0], [0.0, 10.173, 0.0], [0.0, 0.0, 10.213]], "fractional_positions": {"Sc": "0.0083 0.9828 0.9911; 0.7831 0.4602 0.7267", "Zr": "0.9839 0.9873 0.5079; 0.0153 0.7532 0.7535; 0.0174 0.7578 0.2507; 0.9840 0.4936 0.9951; 0.9866 0.4899 0.4944; 0.0190 0.2536 0.7495; 0.0134 0.2541 0.2450; 0.7681 0.9917 0.7569; 0.7644 0.9797 0.2771; 0.7411 0.7740 0.0225; 0.7310 0.7519 0.5115; 0.7671 0.4950 0.2507; 0.7207 0.2927 0.9882; 0.7342 0.2529 0.4930; 0.4842 0.9978 0.0027; 0.4824 0.9940 0.5001; 0.4990 0.7729 0.7490; 0.5127 0.7582 0.2529; 0.4798 0.5003 0.0001; 0.4863 0.4907 0.4981; 0.5146 0.2585 0.7454; 0.5134 0.2591 0.2472; 0.2623 0.9945 0.7484; 0.2645 0.9912 0.2491; 0.2364 0.7579 0.9994; 0.2312 0.7562 0.4988; 0.2653 0.4904 0.7479; 0.2640 0.4889 0.2505; 0.2328 0.2615 0.0014; 0.2334 0.2577 0.4973", "O": "0.8734 0.8532 0.8863; 0.8796 0.8507 0.6341; 0.8682 0.8471 0.3892; 0.8818 0.8575 0.1414; 0.9419 0.5802 0.8123; 0.8173 0.5793 0.5548; 0.9373 0.5870 0.3132; 0.8165 0.5949 0.0680; 0.8712 0.3475 0.8698; 0.8911 0.3425 0.6137; 0.8643 0.3546 0.3683; 0.8779 0.3590 0.1192; 0.9402 0.0815 0.8030; 0.8108 0.0808 0.5632; 0.9304 0.0884 0.3242; 0.6176 0.8953 0.8847; 0.6274 0.8970 0.6332; 0.6157 0.8892 0.3859; 0.6313 0.9018 0.1401; 0.5592 0.6624 0.5662; 0.6842 0.6628 0.3186; 0.5673 0.6681 0.0681; 0.6110 0.4020 0.8680; 0.6362 0.3881 0.6174; 0.6152 0.3917 0.3699; 0.6264 0.4089 0.1232; 0.6838 0.1669 0.8110; 0.5632 0.1604 0.5641; 0.6800 0.1557 0.3168; 0.5638 0.1722 0.0629; 0.3652 0.8629 0.8751; 0.3772 0.8590 0.6221; 0.3643 0.8562 0.3738; 0.3859 0.8578 0.1237; 0.4326 0.5992 0.8216; 0.3161 0.5904 0.5685; 0.4334 0.5883 0.3176; 0.3161 0.5919 0.0726; 0.3659 0.3598 0.8734; 0.3853 0.3579 0.6224; 0.3652 0.3554 0.3733; 0.3808 0.3583 0.1239; 0.4345 0.0901 0.8169; 0.3159 0.0919 0.5694; 0.4335 0.0900 0.3177; 0.3170 0.0921 0.0699; 0.1243 0.8891 0.8705; 0.1318 0.8909 0.6245; 0.1144 0.8939 0.3746; 0.1388 0.8891 0.1245; 0.1866 0.6578 0.8195; 0.0652 0.6579 0.5680; 0.1837 0.6575 0.3205; 0.0661 0.6616 0.0657; 0.1183 0.3923 0.8742; 0.1360 0.3915 0.6227; 0.1150 0.3898 0.3714; 0.1312 0.3958 0.1237; 0.1850 0.1590 0.8223; 0.0702 0.1552 0.5689; 0.1822 0.1589 0.3177; 0.0679 0.1589 0.0700", "Cl": "0.8082 0.0835 0.0522; 0.7011 0.6638 0.8015"}}, "notes_on_the_results": {"doubts": ["In every method the tetragonal cell has distorted with the cell's own period, and only 30 to 70% of the Hf and Zr that could have eight bonds keep them. That can halve its permittivity.", "The tetragonal phase's ions don't respond linearly to fields of ±1 MV/cm in r²SCAN+rVV10, so its linear values may hold only for much smaller ones.", "The methods disagree widely on the tetragonal phase's mean static permittivity: from 33.2 to 61.9."]}, "run_times": ["one phase's search with PET-MAD, and its r²SCAN+rVV10 relaxations in our DFT code, 6 runs (96 atoms): 909 to 4,343 s each on 8 vCPUs (AMD EPYC, Intel Xeon).", "r²SCAN+rVV10 relaxations and responses to fields and strains, for 3 phases, in our DFT code (96 atoms): 5,098 s on 16 vCPUs (Intel Xeon).", "the phases relaxed again in r²SCAN, in our DFT code, with steps from PET-MAD (96 atoms): 167 s on 8 vCPUs (AMD EPYC).", "r²SCAN relaxations and responses to fields and strains, for 3 phases, in our DFT code (96 atoms): 5,402 s on 16 vCPUs (Intel Xeon).", "the phases relaxed again in PBEsol, in our DFT code, with steps from PET-MAD (96 atoms): 119 s on 8 vCPUs (AMD EPYC).", "PBEsol relaxations and responses to fields and strains, for 3 phases, in our DFT code (96 atoms): 1,491 s on 16 vCPUs (AMD EPYC).", "the phases relaxed again in LDA, in our DFT code, with steps from PET-MAD (96 atoms): 361 s on 8 vCPUs (Intel Xeon).", "LDA relaxations and responses to fields and strains, for 3 phases, in our DFT code (96 atoms): 1,168 s on 16 vCPUs (AMD EPYC).", "HSE06 relaxations and responses to fields and strains, for 3 phases, in our DFT code (96 atoms): 356 s on one H100."]}